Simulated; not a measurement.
{"formula": "LaAgSnSe3", "space_group": "Cmcm", "property": "refractive index and optical absorption", "method": {"name": "r²SCAN+rVV10 by independent particles, moved to HSE06's gap, without excitons, local fields, phonons or spin–orbit coupling", "program": "dft", "known_error": "In our tests on 54 crystals with direct gaps over 1.2 eV, it missed the refractive index measured below the gap by 3% on average, while Abbe numbers were about a quarter too high, and absorption near the edge was often only half the measured."}, "notes": ["r²SCAN+rVV10 misplaces the f levels of La, so the transitions from or to them are unreliable.", "The onsets share the error of HSE06's gap. In our tests on 80 compounds of Cu or Ag, HSE06 missed the measured gap by 0.35 eV on average, and was usually too narrow.", "The remaining notes are on the crystal's structure and ground state.", "r²SCAN+rVV10 puts Cu's and Ag's filled d levels too high, so such a compound's gap is typically 0.6 to 1.1 eV too narrow, and can close."], "caution": "Some of these results are doubtful; see the notes after them.", "structure": {"cell": {"a": 4.206, "b": 13.524, "c": 11.108}, "sites": [["Ag", "4c", 0, 0.4759, 0.25], ["La", "4a", 0, 0, 0], ["Sn", "4c", 0, 0.7624, 0.25], ["Se", "4c", 0, 0.0978, 0.25], ["Se", "8f", 0, 0.3516, 0.0696]], "relaxed_in": "r²SCAN+rVV10", "starting_structure": "a calculated one from the Open Quantum Materials Database"}, "values": {"refractive_index_at_long_wavelengths": 3.2, "electronic_permittivity": 10.3, "refractive_index_at_589_nm": 3.91, "refractive_index_at_589_nm_by_polarisation": {"along a": 4.17, "along b": 4.01, "along c": 3.5}, "birefringence_at_long_wavelengths": 0.387, "birefringence_at_589_nm": 0.665, "abbe_number": null, "onset_of_direct_absorption_at_1_per_μm_eV": 2.2, "onset_above_band_gap_eV": 0.52, "onset_of_direct_absorption_at_10_per_μm_eV": 2.42, "direct_absorption_at_589_nm_per_μm": 0, "efficiency_of_an_ideal_solar_cell_0.5_μm_thick_by_direct_absorption_percent": 13.4}, "ground_state": {"method": "r²SCAN+rVV10", "program": "dft", "energy_above_hull_meV_per_atom": 126, "magnetic_order": "none"}, "notes_on_the_results": {"notes": ["Every transition is moved up by 0.38 eV, which makes the least direct gap 2.16 eV, as in HSE06. The band gap in HSE06 is 1.68 eV, and without phonons nothing is absorbed between the two.", "The transition across r²SCAN+rVV10's least direct gap, at Γ, is forbidden or nearly so: its Kane energy 2|p|²/m is under 0.01 eV. The first transition at that point whose mean Kane energy is 1 eV or more lies 0.93 eV higher.", "Some polarisation reaches 1 per μm at 2.17 eV, and at 2.32 eV all of them do, a spread of 0.16 eV. By axis, it is first reached at 2.32 eV along a, 2.17 eV along b and 2.26 eV along c.", "Up to 9 eV, the mean ε₂, smoothed by 0.1 eV, has peaks of 22 at 3.5 eV and 5.5 at 6.8 eV.", "The mean index rises by 0.7797 from 656 to 486 nm, for an Abbe number of 3.7, which doesn't count, since the crystal absorbs at or near those wavelengths.", "Sunlight (AM1.5G) offers 23.1 mA/cm² above the band gap of 1.68 eV, of which a film 500 nm thick on a mirror, with no reflection at its front, absorbs 10.7 by direct transitions. With only the radiative loss of a perfect absorber with that gap, a film's efficiency would be 13.4%. With so indirect a gap a real film also absorbs with a phonon's help, as silicon does, and could be far more efficient.", "Spin–orbit coupling, which is left out, narrows the least direct gap by 0.06 eV, and may move the onsets by as much. The absorption at 589 nm could then be much stronger."]}, "run_times": {"this_property": ["HSE06 single point with band energies (12 atoms, 81 k-points, bands at 8 k-points): 35 s on 16 vCPUs (AMD EPYC).", "r²SCAN+rVV10 single point with independent-particle optics (12 atoms, 81 k-points, 174 bands, k·p interpolation between the k-points): 4.0 min on 4 vCPUs (Intel Xeon).", "r²SCAN+rVV10 single point with independent-particle optics (12 atoms, 81 k-points, 1 k-point for the optics, 46 empty bands): 82 s on 4 vCPUs (Intel Xeon).", "Together these used 31 vCPU-minutes."]}}